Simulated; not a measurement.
{"material": "amorphous SiO₂/largely crystalline HfO₂ with an oxide layer of 75% Po and 25% La", "family": "dipole layers between amorphous silica and largely crystalline hafnia", "design": {"dopant": "La", "codopant": "Po", "share": 75}, "added_cations_1e14_per_cm2": {"La": 1.81, "Po": 5.44}, "method": "Learned potentials made this structure. NEP89 quenched the two films, and PET-MAD relaxed them, and then, with every mass set to 25 u, melted the middle of the stack at 5000 K, held it at 3200 K for 4.5 ps, cooled it to 1400 K in 9 ps and then to 100 K, and relaxed it. r²SCAN at 500 eV (PAW, Γ point, dipole correction) then relaxed it for up to 12 steps, towards 0.12 eV/Å. Atoms tagged 0 stayed where the potentials put them, and those tagged 2 moved as one body. The undoped stacks' and crystalline oxides' values were calculated beforehand in the DFT code, with the same PAW files. A threshold shift is the vacuum step of a blank, which is the same stack with a layer of HfO₂, less this stack's.", "check_against_measurements": "This method missed its check: for six elements, differences between mean shifts were 0.32 V off, where 0.25 was allowed and predicting no change gives 0.44. That supports a large change's direction, and not its size. The other quantities are unchecked. No measured shift was compared for Po.", "limits": "There is no silicon channel, gate metal or fixed charge, and the layer was put at the interface by hand. The potentials have no explicit long-range electrostatics. PET-MAD's energies favour large dipoles more than r²SCAN's do, so it probably exaggerates differences between layers. The slab's free faces can set its gap. The melt's height is fixed by an assumed volume for each oxide, which the added thickness mostly repeats.", "note": "This is one small glass. Its step scatters from glass to glass by 0.6 to 1.2 V, depending on the layer, so only the mean of many is a prediction. A state's shares are as the DFT code divides it among the atoms, and another division would give other shares.", "zero_of_the_shifts": "The blank only adds HfO₂ to HfO₂, which should shift nothing, yet its vacuum step lies 0.26 ± 0.05 V from that of the stack with no layer, for an unknown cause. So the zero of these shifts is unsure by about that much, and those from the blank were mostly more negative than the measured ones.", "threshold_shift_of_all_cells_V": {"mean": -0.697, "standard_error": 0.066, "cells": 127, "mean_from_the_stack_with_no_layer": -0.438}, "r2SCAN": {"vacuum_step_hafnia_less_silica_eV": -1.352, "slab_gap_eV": 3.82, "highest_filled_state_shares": {"O": 0.95, "Si": 0.0, "Hf": 0.04, "Po": 0.01, "La": 0.0}, "lowest_empty_state_shares": {"O": 0.5, "Si": 0.01, "Hf": 0.03, "Po": 0.4, "La": 0.05}, "threshold_shift_V": -0.647, "largest_force_left_eV_per_angstrom": 0.084, "dopants": {"La": {"effective_coordination_number": 6.6, "oxygen_bond_angstrom": 2.509, "share_of_its_oxygens_on_Si": 0.07, "share_of_its_oxygens_on_Hf": 0.67}, "Po": {"effective_coordination_number": 3.56, "oxygen_bond_angstrom": 2.074, "share_of_its_oxygens_on_Si": 0.38, "share_of_its_oxygens_on_Hf": 0.43}}, "Si_O_Si_bridges": 44, "oxygens_on_one_Si": 8, "O_O_bonds": 0}, "HSE06_on_that_structure": {"vacuum_step_hafnia_less_silica_eV": -1.482, "slab_gap_eV": 4.831}, "structure_from_the_learned_potentials": {"cell_angstrom": [10.5, 10.5, 29.0], "elements": "O O O O Si O O Si O O O Si O O Si O O Si O O O O O O O O O O Si O Si O Si O O Si O Si O O O O Si O Si O O Si O O Si Si Si O O Si O O O O O Si Si O Si Si O Si Si Si O O O O O O O O O O O Hf Hf O Hf Hf O O O O O O O O O O O O O Hf O Hf O Hf O O O Hf O O O O Hf O O O O O Hf O Hf O Hf Hf Hf Hf Hf Hf Hf Hf O O O Hf Hf O O Hf O O O Hf O Hf O O Po O O O Po Po Po O Po O Po O La O O O La O O O O", "tags": "10111101010011110011001101001001100010001001010101010111000000010100100111211111222121211122212122222212121112221111221211211111212212222222111211111111111111111111111", "positions_angstrom": [[1.014, 1.719, 9.909], [8.316, 8.392, 5.294], [5.135, 3.596, 11.33], [4.175, 0.745, 15.494], [0.924, 1.988, 11.526], [8.161, 4.37, 12.022], [6.318, 6.711, 5.116], [4.643, 2.12, 11.686], [1.421, 1.264, 5.37], [6.437, 10.414, 10.163], [6.534, 1.057, 5.795], [5.37, 5.598, 5.807], [4.074, 9.394, 9.956], [4.293, 5.332, 9.578], [8.996, 7.555, 10.724], [9.886, 2.354, 11.958], [9.181, 1.003, 5.436], [1.27, 0.757, 8.667], [8.174, 10.496, 12.382], [7.655, 2.082, 10.724], [0.269, 9.429, 5.57], [5.67, 9.144, 5.602], [8.221, 7.078, 12.066], [3.033, 7.478, 8.654], [2.613, 5.385, 7.411], [6.086, 5.948, 11.46], [7.86, 4.992, 7.972], [8.038, 2.604, 7.152], [4.722, 5.148, 11.132], [3.978, 0.631, 5.57], [2.709, 4.539, 6.026], [9.249, 6.246, 9.815], [2.671, 8.653, 9.701], [3.137, 3.019, 6.324], [5.168, 0.045, 7.868], [8.206, 8.943, 8.195], [1.515, 9.711, 9.246], [0.126, 0.5, 5.953], [1.202, 4.577, 5.434], [2.591, 0.856, 7.74], [1.734, 3.417, 11.643], [9.595, 8.329, 7.616], [6.825, 8.054, 5.877], [1.371, 0.721, 12.38], [2.78, 1.459, 6.239], [4.281, 1.414, 10.251], [8.992, 4.563, 5.632], [7.38, 5.747, 12.412], [10.44, 6.802, 5.642], [5.862, 1.218, 12.343], [10.389, 5.257, 6.115], [1.115, 7.68, 12.13], [3.793, 6.082, 8.251], [10.351, 8.198, 11.286], [9.426, 3.673, 9.751], [7.127, 0.701, 11.394], [3.939, 5.173, 5.139], [8.042, 10.459, 7.629], [7.034, 8.044, 7.506], [0.086, 0.824, 7.566], [4.993, 6.322, 7.208], [9.786, 8.22, 6.001], [7.77, 4.099, 6.622], [8.283, 8.679, 9.786], [9.235, 4.966, 8.841], [4.979, 0.112, 9.486], [6.305, 4.276, 5.964], [5.329, 0.082, 6.245], [8.761, 3.17, 11.126], [7.97, 1.132, 6.517], [10.423, 5.112, 7.749], [2.364, 8.01, 11.159], [7.029, 1.07, 18.627], [6.048, 7.427, 16.161], [5.769, 6.996, 23.83], [1.618, 4.732, 16.687], [0.352, 7.029, 18.048], [10.114, 1.294, 15.252], [0.32, 3.862, 14.242], [0.896, 6.112, 12.508], [8.532, 1.745, 22.068], [1.812, 8.742, 23.456], [4.398, 10.493, 22.357], [1.325, 8.531, 13.519], [9.645, 3.495, 22.357], [2.905, 3.501, 17.864], [5.81, 5.24, 21.874], [9.94, 10.404, 20.256], [9.322, 4.605, 17.692], [7.241, 6.281, 19.359], [8.211, 6.991, 23.882], [2.959, 10.492, 23.881], [3.283, 5.243, 22.069], [4.42, 0.141, 20.273], [0.518, 6.995, 23.828], [4.499, 3.516, 20.255], [5.769, 3.492, 23.832], [0.561, 8.741, 21.871], [2.959, 3.492, 23.884], [1.811, 5.242, 23.456], [8.21, 10.492, 23.881], [7.064, 8.742, 23.458], [9.741, 2.019, 17.851], [1.812, 1.74, 23.457], [2.992, 7.209, 16.186], [0.56, 5.243, 21.87], [1.585, 4.8, 19.136], [2.583, 0.516, 17.246], [4.631, 6.962, 20.281], [3.282, 1.744, 22.068], [8.534, 8.742, 22.067], [8.531, 5.244, 22.066], [0.384, 8.663, 19.446], [4.418, 8.729, 14.213], [6.122, 8.84, 18.889], [3.677, 2.213, 13.019], [8.21, 3.494, 23.884], [5.81, 1.734, 21.874], [2.252, 6.405, 17.823], [0.559, 1.734, 21.872], [0.155, 3.318, 16.095], [3.918, 9.556, 17.721], [7.062, 1.741, 23.458], [7.722, 8.11, 19.741], [4.201, 8.806, 19.551], [5.512, 5.231, 19.643], [0.136, 1.694, 19.63], [10.201, 5.269, 19.364], [4.397, 3.494, 22.361], [5.445, 1.817, 19.581], [2.959, 6.992, 23.882], [5.81, 8.74, 21.874], [0.969, 10.006, 18.031], [9.648, 10.494, 22.355], [7.062, 5.242, 23.459], [3.282, 8.743, 22.067], [0.519, 3.494, 23.826], [4.397, 6.994, 22.358], [5.77, 10.494, 23.83], [0.518, 10.493, 23.828], [8.146, 9.902, 15.257], [7.861, 2.644, 17.593], [9.656, 7.096, 20.286], [9.648, 6.993, 22.355], [9.443, 6.828, 15.406], [1.885, 2.274, 16.467], [4.559, 6.879, 14.924], [3.644, 5.617, 12.214], [4.233, 1.844, 17.986], [9.76, 3.446, 20.214], [2.713, 10.118, 13.724], [2.012, 4.581, 13.284], [8.376, 1.177, 14.283], [8.918, 8.748, 18.352], [7.962, 5.686, 15.965], [6.567, 3.638, 18.736], [5.036, 2.469, 14.858], [4.164, 3.811, 16.026], [6.119, 9.854, 16.744], [6.964, 5.673, 13.998], [4.015, 5.288, 18.227], [1.944, 1.917, 18.968], [10.19, 8.979, 16.071], [2.322, 7.958, 19.342], [6.815, 1.664, 16.078], [1.818, 10.081, 15.545], [8.458, 3.598, 15.661]]}, "structure_after_r2SCAN": {"cell_angstrom": [10.5, 10.5, 29.0], "elements": "O O O O Si O O Si O O O Si O O Si O O Si O O O O O O O O O O Si O Si O Si O O Si O Si O O O O Si O Si O O Si O O Si Si Si O O Si O O O O O Si Si O Si Si O Si Si Si O O O O O O O O O O O Hf Hf O Hf Hf O O O O O O O O O O O O O Hf O Hf O Hf O O O Hf O O O O Hf O O O O O Hf O Hf O Hf Hf Hf Hf Hf Hf Hf Hf O O O Hf Hf O O Hf O O O Hf O Hf O O Po O O O Po Po Po O Po O Po O La O O O La O O O O", "tags": "10111101010011110011001101001001100010001001010101010111000000010100100111211111222121211122212122222212121112221111221211211111212212222222111211111111111111111111111", "positions_angstrom": [[1.046, 1.722, 9.908], [8.316, 8.392, 5.294], [5.152, 3.612, 11.299], [4.114, 0.783, 15.188], [0.888, 1.997, 11.514], [8.08, 4.322, 11.893], [6.318, 6.711, 5.116], [4.668, 2.117, 11.57], [1.421, 1.264, 5.37], [6.404, 10.335, 10.111], [6.534, 1.057, 5.795], [5.37, 5.598, 5.807], [4.008, 9.438, 9.993], [4.219, 5.344, 9.601], [8.983, 7.552, 10.712], [9.819, 2.308, 11.889], [9.181, 1.003, 5.436], [1.27, 0.757, 8.667], [8.209, 10.483, 12.229], [7.644, 2.04, 10.556], [0.269, 9.429, 5.57], [5.67, 9.144, 5.602], [8.209, 7.042, 12.041], [3.08, 7.522, 8.576], [2.613, 5.385, 7.411], [6.038, 5.984, 11.421], [7.86, 4.992, 7.972], [8.038, 2.604, 7.152], [4.68, 5.154, 11.139], [3.978, 0.631, 5.57], [2.709, 4.539, 6.026], [9.257, 6.238, 9.819], [2.652, 8.645, 9.644], [3.137, 3.019, 6.324], [5.168, 0.045, 7.868], [8.206, 8.943, 8.195], [1.488, 9.703, 9.226], [0.126, 0.5, 5.953], [1.202, 4.577, 5.434], [2.591, 0.856, 7.74], [1.655, 3.434, 11.673], [9.595, 8.329, 7.616], [6.825, 8.054, 5.877], [1.308, 0.734, 12.394], [2.78, 1.459, 6.239], [4.318, 1.455, 10.129], [8.992, 4.563, 5.632], [7.35, 5.71, 12.332], [10.44, 6.802, 5.642], [5.902, 1.227, 12.229], [10.389, 5.257, 6.115], [1.097, 7.659, 12.052], [3.793, 6.082, 8.251], [10.318, 8.234, 11.272], [9.458, 3.651, 9.702], [7.139, 0.669, 11.266], [3.939, 5.173, 5.139], [8.042, 10.459, 7.629], [7.034, 8.044, 7.506], [0.086, 0.824, 7.566], [4.993, 6.322, 7.208], [9.786, 8.22, 6.001], [7.77, 4.099, 6.622], [8.264, 8.668, 9.781], [9.235, 4.966, 8.841], [4.954, 0.095, 9.454], [6.305, 4.276, 5.964], [5.329, 0.082, 6.245], [8.726, 3.13, 11.024], [7.97, 1.132, 6.517], [10.423, 5.112, 7.749], [2.335, 7.916, 11.053], [6.952, 1.01, 18.351], [6.07, 7.3, 15.946], [5.648, 6.968, 23.435], [1.596, 4.751, 16.368], [0.348, 7.04, 17.702], [10.104, 1.304, 14.976], [0.1, 3.951, 14.069], [0.825, 6.097, 12.393], [8.41, 1.716, 21.673], [1.69, 8.713, 23.061], [4.277, 10.464, 21.962], [1.391, 8.478, 13.426], [9.524, 3.466, 21.962], [2.905, 3.528, 17.58], [5.689, 5.211, 21.479], [9.8, 10.351, 19.88], [9.434, 4.608, 17.379], [7.164, 6.298, 18.888], [8.09, 6.962, 23.487], [2.838, 10.464, 23.486], [3.161, 5.214, 21.674], [4.307, 0.134, 19.885], [0.397, 6.966, 23.433], [4.369, 3.514, 19.834], [5.648, 3.464, 23.437], [0.44, 8.712, 21.476], [2.838, 3.464, 23.489], [1.69, 5.214, 23.061], [8.089, 10.463, 23.485], [6.942, 8.713, 23.062], [9.671, 1.98, 17.523], [1.69, 1.712, 23.061], [2.973, 7.157, 15.772], [0.438, 5.214, 21.475], [1.634, 4.84, 18.827], [2.543, 0.554, 16.982], [4.554, 6.935, 19.904], [3.161, 1.715, 21.673], [8.412, 8.713, 21.672], [8.41, 5.215, 21.671], [0.356, 8.641, 19.104], [4.57, 8.819, 14.158], [6.076, 8.833, 18.495], [3.659, 2.12, 12.845], [8.089, 3.465, 23.489], [5.688, 1.706, 21.479], [2.242, 6.423, 17.46], [0.438, 1.705, 21.477], [0.07, 3.313, 15.922], [3.836, 9.526, 17.363], [6.941, 1.712, 23.063], [7.698, 8.113, 19.308], [4.181, 8.792, 19.18], [5.462, 5.235, 19.272], [0.088, 1.619, 19.275], [10.25, 5.243, 19.086], [4.275, 3.465, 21.965], [5.368, 1.8, 19.256], [2.838, 6.964, 23.487], [5.689, 8.712, 21.479], [0.919, 10.071, 17.785], [9.527, 10.465, 21.96], [6.941, 5.214, 23.063], [3.161, 8.714, 21.672], [0.398, 3.466, 23.431], [4.276, 6.966, 21.962], [5.648, 10.465, 23.435], [0.397, 10.464, 23.433], [8.123, 9.93, 15.006], [7.765, 2.548, 17.32], [9.575, 7.073, 19.895], [9.527, 6.965, 21.96], [9.294, 6.85, 15.146], [1.846, 2.312, 16.182], [4.608, 6.883, 14.622], [3.623, 5.557, 12.266], [4.194, 1.847, 17.635], [9.725, 3.405, 19.832], [2.748, 10.134, 13.539], [1.852, 4.614, 13.293], [8.375, 1.199, 14.051], [8.887, 8.717, 17.92], [7.907, 5.68, 15.832], [6.528, 3.603, 18.443], [5.027, 2.496, 14.625], [4.109, 3.843, 15.712], [6.01, 9.769, 16.31], [6.92, 5.573, 13.898], [4.024, 5.333, 17.837], [1.897, 1.942, 18.667], [10.162, 8.957, 15.735], [2.286, 7.966, 18.99], [6.688, 1.61, 15.799], [1.8, 10.133, 15.293], [8.321, 3.545, 15.48]]}, "run_times": ["melt and quench of 2 cells with the learned potential PET-MAD, 64 runs (167 atoms): 2,121 to 5,614 s each on 4 vCPUs (AMD EPYC, Intel Xeon).", "r²SCAN relaxation, 128 runs (167 atoms): 525 to 2,650 s each on 16 vCPUs (AMD EPYC, Intel Xeon).", "HSE06 single point, 4 runs (167 atoms): 605 to 1,013 s each on 16 vCPUs (AMD EPYC)."]}